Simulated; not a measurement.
{"film": "TiSi2", "face": "C49-TiSi₂(021)", "precursor": "Ti(N(CH3)2)4", "co_reactants": ["SiH3Cl"], "about": "A calculated cycle of thermal atomic layer deposition (ALD), in growth on one face of the film itself, so it says nothing of nucleation on another material. Its values are calculated, and use a measurement only where they say so. The precursor and the process may never have been tried, and volatility wasn't calculated. * marks an adsorbed species, (g) a gas and (s) a solid. Formulas show which atoms are joined, and no multiple bonds.", "caveat": "In rev-vdW-DF2's tests of this slab with Cl, CO and an adatom, a finer k-mesh than the energies' moved an energy of adsorption by up to 0.010 eV (0.7%), a wider cell (where the site was the same) by 0.01 eV (0.8%), and more held layers by 0.04 eV (3.3%), where the percentages are of those energies' mean size. By rev-vdW-DF2's static energies this ending would take up more Si even at the film's Si-poor limit, so a lone fragment here binds to a face that would probably be partly covered. The solid TiSi2 of a cycle's reactions is the usual form, against which this one's static energy is -0.015 eV an atom in rev-vdW-DF2. The film is taken to be this form of the crystal, though it may grow in another, or be amorphous.", "series": ["Thermal ALD on C49-TiSi₂(021) with SiH3Cl, in which the metal's precursor changes", "Thermal ALD on C49-TiSi₂(021) from Ti(N(CH3)2)4, in which the co-reactant changes", "Thermal ALD from Ti(N(CH3)2)4 and SiH3Cl, in which the film or its face changes"], "conditions": "Ti(N(CH3)2)4 at 10 Pa for 2 s, then SiH3Cl at 100 Pa for 10 s, each followed by 5 s in vacuum.", "method": {"slab": "The slab was cut from the crystal at rev-vdW-DF2's lattice (a = 3.537, b = 13.585, c = 3.572 Å), and is 8.6 Å thick, with its lowest 56% of atoms held and Si outermost. In rev-vdW-DF2 it had the lowest surface energy, by only 0.1%, of 34 endings of 9 low-index faces that aren't polar, each in its smallest cell, at chemical potentials midway between those of the film's equilibria with its two neighbouring solids.", "dft": "Plane-wave PAW DFT in our DFT code. Each adsorbed fragment and each step was calculated alone on a slab about 11 to 14 Å wide. Learned potentials proposed poses and paths, and rev-vdW-DF2 gave the structures and the adsorbates' harmonic vibrations. r²SCAN+rVV10, optB88-vdW and RPBE are single points on those. optB88-vdW is close kin to rev-vdW-DF2, so their agreement shows little. RPBE has no dispersion, and can leave a molecule unbound on those structures, which acts as a false barrier to its landing, so its kinetics means little for bulky precursors.", "network": "The steps were listed by rule: the loss of each ligand, the scissions of small fragments, chosen transfers of H and of ligands, and the ways to volatile products. A step outside that list may be faster. A metal complex or silane that any of our cycles doses is taken only in the pose in which it lands, even where a step makes it on the face. Some have a form that is lower by 0.2 to about 2 eV, so such a step can be far too slow. A larger ligand breaks down only by the one or two routes that a rough search with the learned potential PET-MAD found easiest, and takes H in one order. That choice matters: for one Ru precursor, adding other cycles' carbon fragments cut the growth 7 to 600 times, and the precursor's own deposition thousands of times.", "rates": "Harmonic transition-state theory, on the adsorbates' own modes less a saddle's lowest, with those under 50 cm⁻¹ raised to that, and ideal gases with their full entropy. There's no tunnelling, and equivalent paths count once. Diffusion and a molecule's landing in its adsorbed state are assumed to have no barrier. An atom joins or leaves a solid, with no barrier, as a bare adatom. On a flat face a lone one usually lies well above the solid, so the last ligand may leave more easily at a real step or island. A metal atom can also do so with one of the face's O, as at a kink, and in a further run with one halogen. Either can give etching, which may or may not be real. Where DFT's layers of a compound film's own elements, or of Al or Zn, gather into islands, atoms also pass straight between those and the solids, which can speed etching as well as growth, though a step's values are a lone adatom's. Other atoms first have to leave theirs.", "simulation": "Our own mean-field rate equations, with 15 sites a nm² and nothing fitted to measurements, ran from the clean face for up to 100 cycles. Residues can go on building up for thousands, so even a growth that isn't marked as still changing may later fall, or stop. By-products never return, one with a metal, Si or B but no C or H leaves no faster than its vapour pressure in that functional allows (where it isn't also a reactant, and the calculated solids and 100 Pa of O2 can make it up; RPBE's is often many powers of ten above the others', and can give false etching), and the face keeps its structure. In a cycle, residues stay on top and block the face, and a solid that their chemical potentials favour is only noted. The precursor was also run by itself, on the steps that all its cycles on this face share, and once more with its metal's carbides, nitrides, oxides and phosphides free to grow and one atomic layer of the film within reach. Any carbon of its own can also become graphite, with no barrier, in a third such run, and in no other. In those three its own O, and its N except on a nitride, are crowded as its other fragments are. No other solid has a surface of its own, so the model can miss the growth of an oxide that ends a real window. The cycles ended sooner only where they repeated exactly, or were very slow to integrate. Any others are marked as still changing if their deposit varied by over 5% plus 0.005 atoms a nm² in the last 30, unless they swing. A swing's mean can depend on the time steps. The metal and each calculated compound of the film's two elements can grow, with no barrier to nucleation or to mixing, though a bare metal atom reaches a compound only through its pure solid, and one atomic layer of the earlier film can react in each cycle, or in the whole of a reactant's run by itself. Many windows rest on that depth. Si or B that nothing takes up stays adsorbed, so its dose limits itself by assumption. Bare foreign adatoms that are under 1e-20 a site name no solid, unless the face also holds islands of them, or bare carbon chains.", "crowding": "A fragment's binding weakens as in DFT's layers of it, or of one with the same two or more atoms other than H, and steeply beyond the densest, which a small cell can make too sharp for a large ligand. Any other, and NH3, is raised by the layer's spreading pressure times its van der Waals footprint, and if it's volatile by at most its binding. Any attraction in DFT's layers is left out, unless single atoms gather into islands. A gas with a calculated vapour pressure counts as volatile above 1e-4 Pa, a sharp switch that can itself start or stop the growth. Only this cycle's own layers lend their curves, so another cycle on this face may crowd the same fragment differently. A molecule that may lie on top of the layer takes almost no room, so one that evaporates slowly can pile up past a layer. A metal complex's saddle is raised as its reactants are, and any other by the mean of its two sides. There are no hydrogen bonds between unlike species, so NH3 and H2O are hindered too much. In 5678 of our rev-vdW-DF2 calculations of a fragment or a saddle in a layer of another, made after this rule was chosen, the mean rise was 0.52 eV, and 0.80 eV by this rule, whose mean error was 0.50 eV (77% of the rises' mean size). 40% of those layers were of O, CO, Cl or F, and 75% on pure metals. A full layer can jam, since a step's products need their whole size in it, which can give a false lack of growth. Growth can be very sensitive to those sizes: making one residue 7% smaller cut one cycle's a hundredfold, and giving fragments that differ only in H their own sizes, in place of one, moved some onsets by over 200 K, in several functionals alike. The model also assumes that H crowds only H, that bare metal atoms crowd only each other, that a co-reactant's own O, N, halogen, Si, B, Al or Zn species crowd only each other (but for O beside a halide or oxide precursor), and that all the rest crowd each other. In DFT's layers those groups do crowd each other. The assumption stands in for a real layer's defects and for reactions on top of it, so the groups' amounts can add up to more than a real face holds. One further run has a single group. Where a layer was calculated in two cells, and its lone fragment binds more strongly in the wider one than in the narrower, that gain is left out, as is any smaller repulsion."}, "checks_against_measurements": ["This model missed our pass mark against published processes (70% of each outcome right, and temperatures within 50 K, better than guessing their median and 75% in order). So did an earlier version, whose cases guided its changes. It ran at its own doses, on flat faces, and is fitted to no case, but wasn't built blind to any. Growth counted, self-limited or not, at any temperature that the paper tried, unless one foreign solid stayed favoured. The figures are rev-vdW-DF2's. Its new cases are too few for a pass. Of 6 processes that grew the metal, it grew it in 3, but all of those are just old cases with one more dose. In 6 that grew an oxide or a nitride, it grew no metal, but nothing else either. For 7 precursors, its temperatures of decomposition were a mean 219 K from the published ones (42% of the absolute temperature; +162 K with its sign), or 120 K (23%; +40 K) if their carbon can become graphite, against 85 K for guessing their median. Many of the published ones are only upper bounds, and one is disputed. On the old cases, which are no test of the changes, it grew the metal in 19 of the 24 that did (RPBE in 4, and rev-vdW-DF2 in 2 if every adsorbate crowds every other), and wrongly in 3 of the 11 that didn't. It was off by 78 K (16%; +58 K) in 18 lowest reported temperatures of growth, against 47 K for guessing, and by 267 K (50%; +255 K) in 8 of decomposition, or 126 K (24%; +37 K) with graphite, against 86 K. Temperatures outside 50 to 650 °C count as those ends, and without graphite 9 of the 15 precursors didn't decompose below 650 °C. Most of the processes that grew the metal burn the ligands of Ru, Rh or Ir, and none confirms the model's growth from a chloride, or of a silicide or an aluminide.", "The model also missed our pass mark on published processes for Co, Cu, Ni, Pt, W and four nitrides, with no silicide or aluminide among them. They were listed beforehand, but the model was then changed after runs on closely related cycles, and a few weren't calculated. In rev-vdW-DF2 it grew the metal in 13 of 15 that did (7 if every adsorbate crowds every other, and 4 in RPBE), though two of those were only a Cu precursor's own decomposition. The count stayed at 13 until more of nitrogen's steps were added, which made it 14, but that came after these results had been seen, so the gain is no test. It grew the metal in just 2 of 12 more that had been set aside as poorer tests. It grew a conducting nitride in 2 of 10 that did, and only from 450 °C. Of 28 that gave an oxide, another nitride or nothing, it wrongly grew the conductor in 11 (4 with that crowding), and nothing in 14. With O₂ or O₃ as the only co-reactant, all 12 processes of Co, Cu, Ni and W really gave oxides, but it gave the metal in 7. It was off by a mean 122 K (23% of the absolute temperature; +89 K with its sign) in 11 lowest reported temperatures of growth, most of all on the nitrides, against 79 K for guessing their median. In 11 temperatures of decomposition, many only bounds and none on Cu or Ni, it was off by 264 K (51%; +264 K), or 135 K (26%; +84 K) with graphite, against 66 K. Those figures count as 650 °C the 2 that didn't grow below that, and the 7 that didn't decompose (1 with graphite).", "Against the tabulated enthalpies of 26 whole reactions of 12 precursors (halides, carbonyls and RuO₄), for each molecule of precursor, the mean absolute error was 1.57 eV (47% of the mean size) in rev-vdW-DF2, 1.59 (47%) in r²SCAN+rVV10, 1.94 (57%) in optB88-vdW and 1.76 (52%) in RPBE. Every one was too far uphill in every method, so the methods' spread doesn't show this error. VASP repeated three of them in all but RPBE, and was a further 0.05 to 0.36 eV uphill (2% to 13% of the error). In rev-vdW-DF2, 93 differences between them of over 0.3 eV (5.1 on average) were 15% off, and 95% had the right sign. So rev-vdW-DF2 missed our pass mark (0.5 eV and 15%). For 3 that burn two precursors' ligands, the mean absolute error was 5.53 eV (8.9% of the mean size) in rev-vdW-DF2, 4.46 (7.1%) in r²SCAN+rVV10, 5.67 (9.1%) in optB88-vdW and 4.88 (7.8%) in RPBE. So rev-vdW-DF2 missed our pass mark (the same).", "Against 15 barriers of small molecules on Ru, Rh, Ir and NiAl, derived from measurements (three are those of functionals that match molecular beams, one of them RPBE), the mean absolute error was 0.41 eV (46% of the mean size) in rev-vdW-DF2, 0.50 (55%) in r²SCAN+rVV10, 0.35 (39%) in optB88-vdW and 0.16 (18%) in RPBE. On average rev-vdW-DF2 put the 7 from the gas 0.56 eV (77%) too low, the 5 splittings on the surface 0.29 eV (31%) too low and the 3 recombinations 0.28 eV (22%) too high. In rev-vdW-DF2, 29 differences between them of over 0.2 eV (0.87 on average) were 58% off, and 86% had the right sign. So rev-vdW-DF2 missed our pass mark (0.2 eV and 25%, with differences under 50% off and 85% right in sign). RPBE met it. Trends between faces are barely tested. No measured case had a halogen, a precursor or a large ligand, or was on Mo or a silicide.", "Against 9 binding energies of H, O and small molecules on Ru, Rh and Ir, derived from measurements, the mean absolute error was 0.33 eV (29% of the mean size) in rev-vdW-DF2, 0.49 (43%) in r²SCAN+rVV10, 0.33 (29%) in optB88-vdW and 0.29 (25%) in RPBE. In rev-vdW-DF2, all of them were too strong. RPBE's error is mostly that of NH₃ and two alkanes, which it binds too weakly or not at all. In rev-vdW-DF2, 7 differences between them of over 0.2 eV (0.61 on average) were 25% off, and 100% had the right sign. So rev-vdW-DF2 missed our pass mark (0.2 eV and 25%, with differences under 50% off and 85% right in sign). Trends between faces are barely tested. No measured case had a halogen, a precursor or a large ligand, or was on Mo or a compound."], "this_network": {"fragments": 77, "steps": {"with a saddle": 117, "with no saddle on their lowest proposed path": 2, "with an estimated top": 1, "dropped, since a fragment of theirs falls apart by itself": 1}, "layers": 18}, "how_steps_are_given": "Each functional's list is the reaction energy and the barrier (electronic, in eV), and log10 of the rate constant per second at 200, 300 and 400 °C. All are for the bare face, and count from reactants that lie apart, so crowding changes them. A rate is the constant times each reactant's coverage, and a landing's is for one site at its dose's pressure. The bonds and the prefactor are rev-vdW-DF2's, and the prefactor goes with the electronic barrier at 300 °C. The lists of fastest steps rank only scissions, chosen transfers and desorption, and not additions or most other reverse steps, which may be faster.", "cycle": {"simulation": "rev-vdW-DF2's at 400 °C", "outcome": "no growth of TiSi2, with solid SiC favoured", "route": "A closed route for one unit of film, which doesn't run at any useful rate. It's pieced together from the commonest steps in any of that simulation's cycles, with a preference for taking up a co-reactant and for ordinary by-products.", "net": {"reaction": "Ti(N(CH3)2)4(g) + 4 SiH3Cl(g) → TiSi2(s) + 4 CH3NCH2(g) + 2 SiCl2(g) + 8 H2(g)", "electronic energy, and free energy at 200, 300 and 400 °C with each gas at 1 bar, in eV": {"rev-vdW-DF2": [7.17, 0.68, -0.47, -1.64], "r²SCAN+rVV10": [8.58, 2.09, 0.94, -0.23], "optB88-vdW": [7.69, 1.2, 0.04, -1.12], "RPBE": [6.54, 0.05, -1.1, -2.26]}, "agreement": "The functionals disagree on the sign at 300 °C, where they differ by up to 2.04 eV, or 320% of its mean size.", "by_other_methods": {"about": "Enthalpy at 298 K, partly from measurement. The gases and the solid's free atoms are in each method, in Gaussians, with rev-vdW-DF2's vibrations. The atoms condense by their elements' measured enthalpies of sublimation (CRC Handbook, 2000), and a compound forms from its elements in rev-vdW-DF2. It has no spin–orbit coupling, whose lowering of a heavy atom would put deposition further downhill. No rate or simulation uses it. Against the tabulated enthalpies of 12 reductions of gaseous halides and oxides by H₂, the mean absolute error was 0.46 eV (20% of the mean size) in ωB97M-V, 0.55 (23%) in ωB97M(2) and 0.35 (15%) in CCSD(T). So ωB97M-V missed our pass mark (0.5 eV and 15%). On the 26 reactions by which the slabs' methods were checked, the mean absolute error was 0.72 eV (21% of the mean size) in ωB97M-V, 0.85 (25%) in ωB97M(2) and 0.32 (9.4%) in CCSD(T). On the 3 that burn ligands, the mean absolute error was 1.68 eV (2.7% of the mean size) in ωB97M-V, 1.68 (2.7%) in ωB97M(2) and 0.32 (2.1%) in CCSD(T) (on the 1 that gave a value). No scored case had Rh or Ir.", "enthalpy_at_25_°C_eV": {"CCSD(T)": 6.65, "ωB97M-V": 6.11, "ωB97M(2)": 6.63}}}, "doses": [{"dose": "Ti(N(CH3)2)4", "sum": "Ti(N(CH3)2)4(g) + 2 Si* → TiSi2(s) + 4 CH3NCH2(g) + 2 H2(g)", "steps": [{"step": "Ti(N(CH3)2)4(g) → Ti(N(CH3)2)4*", "rev-vdW-DF2": [-1.76, 0.0, 3.7, 3.7, 3.7], "r²SCAN+rVV10": [-2.06, 0.0, 3.7, 3.7, 3.7], "optB88-vdW": [-1.8, 0.0, 3.7, 3.7, 3.7], "RPBE": [0.77, 0.77, -16.4, -14.7, -13.4]}, {"step": "Ti(N(CH3)2)4* → Ti(N(CH3)2)3* + N(CH3)2*", "rev-vdW-DF2": [-1.18, 0.37, 9.0, 9.7, 10.2], "r²SCAN+rVV10": [-1.23, 0.41, 8.5, 9.3, 9.8], "optB88-vdW": [-1.07, 0.35, 9.2, 9.9, 10.3], "RPBE": [-1.08, 0.25, 10.2, 10.7, 11.1], "bonds_at_the_saddle": "Ti–N 3.26 Å", "log10_prefactor": 12.9}, {"step": "Ti(N(CH3)2)3* → Ti(N(CH3)2)2* + N(CH3)2*", "rev-vdW-DF2": [-0.64, 0.15, 11.2, 11.5, 11.7], "r²SCAN+rVV10": [-0.63, 0.2, 10.7, 11.1, 11.3], "optB88-vdW": [-0.58, 0.14, 11.3, 11.6, 11.8], "RPBE": [-0.59, 0.08, 11.9, 12.1, 12.2], "bonds_at_the_saddle": "Ti–N 2.74 Å", "log10_prefactor": 12.8}, {"step": "Ti(N(CH3)2)2* → Ti(N(CH3)2)* + N(CH3)2*", "rev-vdW-DF2": [-0.3, 0.35, 9.6, 10.2, 10.7], "r²SCAN+rVV10": [-0.3, 0.38, 9.3, 10.0, 10.5], "optB88-vdW": [-0.27, 0.34, 9.7, 10.3, 10.8], "RPBE": [-0.38, 0.04, 12.9, 12.9, 13.0], "bonds_at_the_saddle": "Ti–N 2.90 Å", "log10_prefactor": 13.3}, {"step": "Ti(N(CH3)2)* → Ti(CH3NCH2)* + H*", "rev-vdW-DF2": [0.18, 0.99, 3.2, 4.8, 5.9], "r²SCAN+rVV10": [0.11, 1.05, 2.6, 4.3, 5.5], "optB88-vdW": [0.24, 1.05, 2.6, 4.3, 5.5], "RPBE": [0.33, 1.19, 1.1, 3.1, 4.5], "bonds_at_the_saddle": "C–H 1.79 Å", "log10_prefactor": 13.5}, {"step": "Ti(CH3NCH2)* → Ti* + CH3NCH2*", "rev-vdW-DF2": [0.4, 1.19, -0.5, 1.7, 3.2], "r²SCAN+rVV10": [0.37, 1.26, -1.2, 1.1, 2.8], "optB88-vdW": [0.44, 1.19, -0.5, 1.7, 3.2], "RPBE": [0.78, 1.58, -4.7, -1.7, 0.3], "bonds_at_the_saddle": "Ti–N 2.53 Å", "log10_prefactor": 12.2}, {"step": "N(CH3)2* → CH3NCH2* + H*", "times": "3", "rev-vdW-DF2": [0.35, 1.37, -0.1, 2.2, 3.8], "r²SCAN+rVV10": [0.28, 1.45, -0.9, 1.5, 3.2], "optB88-vdW": [0.37, 1.43, -0.6, 1.8, 3.4], "RPBE": [0.43, 1.5, -1.4, 1.1, 2.9], "bonds_at_the_saddle": "C–H 1.55 Å", "log10_prefactor": 14.3}, {"step": "CH3NCH2* → CH3NCH2(g)", "times": "4", "rev-vdW-DF2": [1.69, 1.69, 0.9, 3.8, 5.9], "r²SCAN+rVV10": [1.88, 1.88, -1.1, 2.2, 4.5], "optB88-vdW": [1.67, 1.67, 1.1, 4.0, 6.1], "RPBE": [0.7, 0.7, 11.4, 12.5, 13.1], "log10_prefactor": 18.7}, {"step": "2 H* → H2*", "times": "2", "note": "Its top is the highest of several saddles.", "rev-vdW-DF2": [0.77, 0.95, 3.6, 5.5, 6.8], "r²SCAN+rVV10": [0.99, 1.16, 1.5, 3.7, 5.3], "optB88-vdW": [0.72, 0.92, 4.0, 5.9, 7.1], "RPBE": [0.57, 0.84, 4.9, 6.5, 7.7], "bonds_at_the_saddle": "H–H 0.77 Å", "log10_prefactor": 13.9}, {"step": "H2* → H2(g)", "times": "2", "rev-vdW-DF2": [0.05, 0.05, 11.1, 11.0, 11.0], "r²SCAN+rVV10": [0.04, 0.04, 11.2, 11.1, 11.0], "optB88-vdW": [0.06, 0.06, 11.0, 10.9, 10.9], "RPBE": [-0.01, 0.0, 11.7, 11.5, 11.4], "log10_prefactor": 11.5}, {"step": "Ti* → Ti(s)", "reaction_energy_eV": {"rev-vdW-DF2": 0.47, "r²SCAN+rVV10": 0.6, "optB88-vdW": 0.43, "RPBE": 0.49}}, {"step": "1/2 Ti(s) + Si* → 1/2 TiSi2(s)", "times": "2", "reaction_energy_eV": {"rev-vdW-DF2": -0.81, "r²SCAN+rVV10": -0.82, "optB88-vdW": -0.71, "RPBE": -0.78}}]}, {"dose": "SiH3Cl", "sum": "4 SiH3Cl(g) → 2 SiCl2(g) + 6 H2(g) + 2 Si*", "steps": [{"step": "SiH3Cl(g) → SiH3Cl*", "times": "4", "rev-vdW-DF2": [-0.41, 0.0, 5.0, 5.0, 4.9], "r²SCAN+rVV10": [-0.4, 0.0, 5.0, 5.0, 4.9], "optB88-vdW": [-0.39, 0.0, 5.0, 5.0, 4.9], "RPBE": [0.22, 0.22, -0.8, -0.2, 0.3]}, {"step": "SiH3Cl* → SiH2Cl* + H*", "times": "4", "rev-vdW-DF2": [-0.99, 0.14, 11.4, 11.5, 11.6], "r²SCAN+rVV10": [-1.17, 0.14, 11.3, 11.5, 11.6], "optB88-vdW": [-0.94, 0.19, 10.8, 11.1, 11.3], "RPBE": [-0.86, 0.23, 10.4, 10.7, 11.0], "bonds_at_the_saddle": "Si–H 1.75 Å", "log10_prefactor": 12.7}, {"step": "SiH2Cl* → SiHCl* + H*", "times": "4", "rev-vdW-DF2": [-0.15, 0.53, 8.1, 9.0, 9.6], "r²SCAN+rVV10": [-0.27, 0.63, 7.1, 8.2, 8.9], "optB88-vdW": [-0.11, 0.55, 7.9, 8.8, 9.5], "RPBE": [-0.19, 0.59, 7.5, 8.5, 9.2], "bonds_at_the_saddle": "Si–H 2.23 Å", "log10_prefactor": 13.7}, {"step": "SiHCl* → SiCl* + H*", "times": "4", "rev-vdW-DF2": [-0.48, 0.24, 11.1, 11.5, 11.7], "r²SCAN+rVV10": [-0.5, 0.36, 9.9, 10.5, 10.9], "optB88-vdW": [-0.36, 0.36, 9.8, 10.4, 10.8], "RPBE": [-0.42, 0.31, 10.4, 10.9, 11.2], "bonds_at_the_saddle": "Si–H 2.17 Å", "log10_prefactor": 13.6}, {"step": "SiCl* → Cl* + Si*", "times": "2", "rev-vdW-DF2": [-0.18, 0.71, 5.0, 6.3, 7.2], "r²SCAN+rVV10": [-0.22, 0.82, 3.9, 5.4, 6.4], "optB88-vdW": [-0.23, 0.74, 4.7, 6.0, 7.0], "RPBE": [0.05, 0.78, 4.3, 5.7, 6.7], "bonds_at_the_saddle": "Si–Cl 2.57 Å", "log10_prefactor": 12.6}, {"step": "SiCl* + Cl* → SiCl2*", "times": "2", "rev-vdW-DF2": [0.72, 1.12, 0.7, 2.8, 4.3], "r²SCAN+rVV10": [0.73, 1.32, -1.5, 1.0, 2.7], "optB88-vdW": [0.6, 1.06, 1.4, 3.3, 4.7], "RPBE": [0.56, 1.22, -0.4, 1.9, 3.5], "bonds_at_the_saddle": "Si–Cl 2.38 Å", "log10_prefactor": 12.6}, {"step": "SiCl2* → SiCl2(g)", "times": "2", "rev-vdW-DF2": [2.13, 2.13, -4.8, -1.1, 1.5], "r²SCAN+rVV10": [2.53, 2.53, -9.1, -4.6, -1.5], "optB88-vdW": [2.08, 2.08, -4.3, -0.7, 1.9], "RPBE": [1.49, 1.49, 2.0, 4.5, 6.3], "log10_prefactor": 17.6}, {"step": "2 H* → H2*", "times": "6", "values": "as above"}, {"step": "H2* → H2(g)", "times": "6", "values": "as above"}]}]}, "competing_reactions": {"fastest_steps_of_each_reactant_and_ligand": {"Ti(N(CH3)2)4*": [{"step": "Ti(N(CH3)2)4* → Ti(N(CH3)2)3* + N(CH3)2*", "values": "as above"}, {"step": "Ti(N(CH3)2)4* → Ti(N(CH3)2)4(g)", "rev-vdW-DF2": [1.76, 1.76, 6.2, 9.2, 11.3], "r²SCAN+rVV10": [2.06, 2.06, 3.0, 6.6, 9.0], "optB88-vdW": [1.8, 1.8, 5.8, 8.8, 10.9], "RPBE": [-0.77, 0.0, 13.0, 13.1, 13.1], "log10_prefactor": 24.7}, {"step": "Ti(N(CH3)2)4* → Ti(CH3NCH2)(N(CH3)2)3* + H*", "rev-vdW-DF2": [-0.66, 1.01, 4.1, 5.7, 6.8], "r²SCAN+rVV10": [-0.81, 1.1, 3.0, 4.8, 6.1], "optB88-vdW": [-0.6, 1.06, 3.5, 5.2, 6.4], "RPBE": [-0.4, 1.12, 2.9, 4.7, 6.0], "bonds_at_the_saddle": "C–H 1.75 Å", "log10_prefactor": 14.5}], "SiH3Cl*": [{"step": "SiH3Cl* → SiH3Cl(g)", "rev-vdW-DF2": [0.41, 0.41, 12.1, 12.7, 13.1], "r²SCAN+rVV10": [0.4, 0.4, 12.1, 12.7, 13.1], "optB88-vdW": [0.39, 0.39, 12.3, 12.8, 13.1], "RPBE": [-0.22, 0.0, 13.0, 13.1, 13.1], "log10_prefactor": 16.2}, {"step": "SiH3Cl* → SiH3* + Cl*", "note": "In DFT further bonds parted beyond its top.", "rev-vdW-DF2": [-1.29, 0.07, 11.9, 11.9, 11.9], "r²SCAN+rVV10": [-1.44, 0.1, 11.5, 11.6, 11.7], "optB88-vdW": [-1.24, 0.14, 11.1, 11.2, 11.3], "RPBE": [-1.02, 0.17, 10.7, 10.9, 11.1], "bonds_at_the_saddle": "Si–Cl 2.23 Å", "log10_prefactor": 12.5}, {"step": "SiH3Cl* → SiH2Cl* + H*", "values": "as above"}], "N(CH3)2*": [{"step": "N(CH3)2* → CH3NCH2* + H*", "values": "as above"}]}, "the_precursor_alone": {"about": "One dose and purge of the precursor on the clean face at 400 °C, in rev-vdW-DF2's simulation.", "gases_given_off_less_taken_up_per_nm2": {"H2(g)": 3.7, "Ti(N(CH3)2)4(g)": -0.31, "CH3NCH2(g)": 0.014}, "left_on_each_nm2": {"Si*": 3.8, "C*": 2.5, "N*": 1.2}, "one_of_its_routes": "TiSi2(s) + Ti(N(CH3)2)4(g) → 2 TiSi(s) + 12 H2(g) + 8 C* + 4 N*", "steps": [{"step": "Ti(N(CH3)2)4(g) → Ti(N(CH3)2)4*", "values": "as above"}, {"step": "Ti(N(CH3)2)4* → Ti(N(CH3)2)3* + N(CH3)2*", "values": "as above"}, {"step": "Ti(N(CH3)2)3* → Ti(N(CH3)2)2* + N(CH3)2*", "values": "as above"}, {"step": "Ti(N(CH3)2)2* → Ti(N(CH3)2)* + N(CH3)2*", "values": "as above"}, {"step": "Ti(N(CH3)2)* → Ti(CH3NCH2)* + H*", "values": "as above"}, {"step": "Ti(CH3NCH2)* → Ti* + CH3NCH2*", "values": "as above"}, {"step": "N(CH3)2* → CH3NCH2* + H*", "times": "3", "values": "as above"}, {"step": "CH3NCH2* → CH3NCH* + H*", "times": "4", "rev-vdW-DF2": [-0.12, 0.59, 8.3, 9.2, 9.8], "r²SCAN+rVV10": [-0.13, 0.67, 7.5, 8.5, 9.2], "optB88-vdW": [-0.13, 0.66, 7.6, 8.5, 9.2], "RPBE": [-0.18, 0.76, 6.5, 7.6, 8.5], "bonds_at_the_saddle": "C–H 1.59 Å", "log10_prefactor": 14.3}, {"step": "CH3NCH* → CH3N* + CH*", "times": "4", "rev-vdW-DF2": [-1.06, 0.67, 6.3, 7.4, 8.2], "r²SCAN+rVV10": [-1.17, 0.75, 5.4, 6.7, 7.6], "optB88-vdW": [-1.07, 0.67, 6.2, 7.3, 8.2], "RPBE": [-0.83, 0.91, 3.7, 5.3, 6.4], "bonds_at_the_saddle": "C–N 2.02 Å", "log10_prefactor": 13.3}, {"step": "CH3N* → CH2N* + H*", "times": "4", "rev-vdW-DF2": [0.24, 0.92, 4.4, 5.8, 6.9], "r²SCAN+rVV10": [0.19, 0.95, 4.0, 5.5, 6.6], "optB88-vdW": [0.31, 0.99, 3.7, 5.2, 6.3], "RPBE": [0.41, 1.07, 2.8, 4.5, 5.7], "bonds_at_the_saddle": "C–H 1.67 Å", "log10_prefactor": 13.9}, {"step": "CH2N* → HCN* + H*", "times": "4", "rev-vdW-DF2": [0.21, 0.83, 5.4, 6.7, 7.7], "r²SCAN+rVV10": [0.2, 0.9, 4.7, 6.2, 7.2], "optB88-vdW": [0.21, 0.86, 5.1, 6.5, 7.4], "RPBE": [0.28, 0.91, 4.6, 6.1, 7.1], "bonds_at_the_saddle": "C–H 1.67 Å", "log10_prefactor": 14.1}, {"step": "HCN* → CH* + N*", "times": "4", "rev-vdW-DF2": [-1.09, 0.76, 5.4, 6.7, 7.7], "r²SCAN+rVV10": [-1.34, 0.71, 5.9, 7.2, 8.1], "optB88-vdW": [-1.13, 0.79, 5.0, 6.4, 7.4], "RPBE": [-1.08, 0.72, 5.8, 7.1, 8.0], "bonds_at_the_saddle": "C–N 1.85 Å", "log10_prefactor": 13.4}, {"step": "CH* → C* + H*", "times": "8", "rev-vdW-DF2": [0.19, 1.5, -1.5, 1.1, 2.9], "r²SCAN+rVV10": [0.19, 1.67, -3.3, -0.5, 1.6], "optB88-vdW": [0.15, 1.51, -1.6, 1.0, 2.8], "RPBE": [0.3, 1.57, -2.3, 0.4, 2.3], "bonds_at_the_saddle": "C–H 1.61 Å", "log10_prefactor": 14.2}, {"step": "2 H* → H2*", "times": "12", "values": "as above"}, {"step": "H2* → H2(g)", "times": "12", "values": "as above"}, {"step": "Ti* → Ti(s)", "values": "as above"}, {"step": "TiSi2(s) → TiSi(s) + Si*", "times": "2", "reaction_energy_eV": {"rev-vdW-DF2": 0.1, "r²SCAN+rVV10": 0.0, "optB88-vdW": -0.03, "RPBE": 0.07}}, {"step": "1/2 Ti(s) + Si* → 1/2 TiSi2(s)", "times": "2", "values": "as above"}]}, "by_thermodynamics": {"about": "Each reactant's most favourable overall reaction by itself or with the film, whatever its rate, among the calculated solids and this network's gases, by rev-vdW-DF2's free energy at 300 °C.", "Ti(N(CH3)2)4": {"reaction": "11/3 TiSi2(s) + Ti(N(CH3)2)4(g) → 22/3 SiC(s) + 2/3 TiC(s) + 4 TiN(s) + 12 H2(g)", "electronic energy, and free energy at 200, 300 and 400 °C with each gas at 1 bar, in eV": {"rev-vdW-DF2": [-8.92, -16.74, -17.83, -18.94], "r²SCAN+rVV10": [-9.59, -17.41, -18.49, -19.6], "optB88-vdW": [-10.24, -18.06, -19.14, -20.25], "RPBE": [-4.33, -12.15, -13.23, -14.34]}, "agreement": "The functionals agree on the sign at 300 °C, where they differ by up to 5.91 eV, or 34% of its mean size."}, "SiH3Cl": {"reaction": "1/4 TiSi2(s) + SiH3Cl(g) → 3/2 Si(s) + 1/4 TiCl4(g) + 3/2 H2(g)", "electronic energy, and free energy at 200, 300 and 400 °C with each gas at 1 bar, in eV": {"rev-vdW-DF2": [-0.28, -0.62, -0.68, -0.75], "r²SCAN+rVV10": [-0.23, -0.58, -0.64, -0.7], "optB88-vdW": [-0.35, -0.69, -0.76, -0.82], "RPBE": [-0.1, -0.44, -0.5, -0.57]}, "agreement": "The functionals agree on the sign at 300 °C, where they differ by up to 0.26 eV, or 40% of its mean size."}}, "decomposition_in_the_gas": {"method": "Single points in Gaussian bases in our DFT code, on PBE0-D3(BJ) structures, for the single steps that a search with the learned potential OrbMol-v2 found likeliest. Saddles have transition-state theory's rates, and bonds that break without one a ceiling, from rejoining at every collision. The rates are for 10 Pa of the vapour in 100 Pa of N2, and are forward ones alone, so less is lost where the products rejoin. Surfaces, chains and routes of several steps aren't counted, and can be far faster. Against 5 measured rates of silanes' and aluminium alkyls' eliminations at high pressure, the rates were off by a mean factor of 18.1 in ωB97M-V, 19.8 in PBE0-D3(BJ) and 86.0 in r²SCAN-D4. As free-energy barriers, in ωB97M-V, 8 differences between them of over 0.2 eV (0.68 on average) were 29% off, and 100% had the right sign. So ωB97M-V missed our pass mark (tenfold, with differences under 50% off and 85% right in sign). No transition metal's rate was checked, nor the slowing at low pressure. These rates aren't in the simulation.", "Ti(N(CH3)2)4": {"fastest_at_400_°C": "Ti(N(CH3)2)4 → Ti(CH3NCH2)(N(CH3)2)2 + HN(CH3)2", "log10 of the calculated channels' forward rate per second at 200, 300 and 400 °C": {"ωB97M-V": [-4.0, -1.0, 1.2], "PBE0-D3(BJ)": [-3.4, 0.4, 2.3], "r²SCAN-D4": [-4.3, -0.2, 2.1], "ωB97M(2)": [-3.9, -0.7, 1.4], "CCSD(T)": [-4.5, -0.7, 1.4]}}, "SiH3Cl": {"fastest_at_400_°C": "SiH3Cl → SiHCl + H2", "log10 of the calculated channels' forward rate per second at 200, 300 and 400 °C": {"ωB97M-V": [-16.1, -11.2, -7.7], "PBE0-D3(BJ)": [-14.9, -10.2, -6.9], "r²SCAN-D4": [-14.4, -9.8, -6.6], "ωB97M(2)": [-17.2, -12.1, -8.5], "CCSD(T)": [-16.5, -11.5, -8.0]}}}}, "simulated_growth": {"about": "Simulated every 25 °C. Growth is the metal's atoms a nm² in the last cycle, and counts from 0.15. It's unlimited, as in chemical vapour deposition, if it's over 30 or if a dose of the precursor by itself still deposits over a quarter as much after 200 to 1,900 s of it, on the shared steps, which lack any traps or routes that this cycle's add. That deposit may then still be changing, by tenfold or more. What one reactant deposits otherwise is named at about that share, and etching is a net loss of the metal. Such rates assume an endless supply of gas. Self-limited growth needn't be saturated, since the cycle may clear the residues that stop a reactant by itself. A window is where growth is self-limited, the metal's share of the deposit is within 9 at.% of the film's, the precursor doesn't go on depositing with its residues, and no foreign solid is named. One is named only if it's favoured at the end of every dose (in unlimited growth, of the precursor's), among the elements and the incomplete set of compounds, nearly all binary, that were calculated. The face also has to hold over one atom a nm² of each of its foreign elements, even if only in whole ligands, so a solid may be favoured within a window too. Of several, the one that gains most for each of its atoms is named, though another may be more stable. All four functionals put every checked deposition from a halide, a carbonyl or RuO4 too far uphill, by about half of its enthalpy's mean size, so a lack of growth, or etching, may be false even where they agree.", "doubt": "The precursor's carbon has no sink in the model's main runs, so any that stays shuts the face, and limits the growth by assumption. A lack of deposition by the precursor alone, or a window's upper end, is therefore no sign that it's stable. In the other limit, if its carbon can also become graphite with no barrier, which may be too easy, the precursor alone first goes on depositing at 600 °C in rev-vdW-DF2. Only bare C atoms and chains become graphite, so any other fragments can jam the face, and delay that by over 100 K. Near or below the simulated amounts of SiCl*, DFT's layers rebuild the face or react, so their saturation is unsure, and a real face may go on reacting.", "rev-vdW-DF2": {"outcomes": {"50 to 175 °C": "no growth of TiSi2, with solid Si3N4 favoured", "200 to 650 °C": "no growth of TiSi2, with solid SiC favoured"}, "°C": [100, 150, 200, 250, 300, 350, 400], "Ti in a cycle": [0, 0, 0, 0, 0, 0, 0], "Si in a cycle": [0.006, 0, 0, 0, 0, 0, 0], "Ti from the precursor alone, with no sink for its carbon": [0, 0.018, 0, 0, 0, 0, 0], "Ti from the precursor alone, if its residues can form solids, and its carbon graphite, with no barrier": [0, 0.02, 0.028, 0.0063, 0, 0.0067, 0.021], "still_changing_in_the_last_cycle": "125 °C", "C left in broken ligands by its first dose": [12, 13, 5.8, 4.5, 3.3, 2.5, 2.5], "at_400_°C_where_the_cycles_give_no_growth": {"left_on_each_nm2": {"Si*": 15, "C*": 2.5, "N*": 1.2}, "most_limiting_step": "Ti(N(CH3)2)4* → Ti(N(CH3)2)3* + N(CH3)2*, in the dose and purge of Ti(N(CH3)2)4. Its barrier on the bare face is 0.37 eV. Made ten times faster both ways, it raises the growth a few cycles later from 0.00075 to 0.0023, the most of 22 tried that pile up no residue. Over the last 20 of 200 more cycles the mean growth is 0.002 with that haste, and 0.0007 without."}}, "r²SCAN+rVV10": {"outcomes": {"50 to 75 °C": "no growth of TiSi2, with solid TiN favoured", "100 to 500 °C": "no growth of TiSi2, with solid Si3N4 favoured", "525 to 650 °C": "no growth of TiSi2, with solid SiC favoured"}, "°C": [100, 150, 200, 250, 300, 350, 400], "Ti in a cycle": [0, 0.0056, 0, 0, 0, 0, 0], "Si in a cycle": [0, 0.011, 0, 0, 0, 0, 0], "Ti from the precursor alone, with no sink for its carbon": [0, 0.014, 0, 0, 0, 0, 0], "Ti from the precursor alone, if its residues can form solids, and its carbon graphite, with no barrier": [0, 0.014, 0.018, 0.028, 0.028, 0.009, 0.05], "still_changing_in_the_last_cycle": "150 °C", "C left in broken ligands by its first dose": [11, 11, 10, 5.8, 5.3, 4.0, 2.7], "at_400_°C_where_the_cycles_give_no_growth": {"left_on_each_nm2": {"Si*": 15, "C*": 2.5, "N*": 1.2}, "most_limiting_step": "Ti(N(CH3)2)4* → Ti(N(CH3)2)3* + N(CH3)2*, in the dose and purge of Ti(N(CH3)2)4. Its barrier on the bare face is 0.41 eV. Made ten times faster both ways, it raises the growth a few cycles later from 0.00018 to 0.0018, the most of 18 tried that pile up no residue. Over the last 20 of 200 more cycles the mean growth is 0.0015 with that haste, and 0.00031 without."}}, "optB88-vdW": {"outcomes": {"50 to 300 °C": "no growth of TiSi2, with solid Si3N4 favoured", "325 to 650 °C": "no growth of TiSi2, with solid SiC favoured"}, "°C": [100, 150, 200, 250, 300, 350, 400], "Ti in a cycle": [0, 0, 0, 0, 0, 0, 0], "Si in a cycle": [0, 0, 0, 0, 0, 0, 0], "Ti from the precursor alone, with no sink for its carbon": [0, 0.028, 0, 0, 0, 0, 0], "Ti from the precursor alone, if its residues can form solids, and its carbon graphite, with no barrier": [0, 0.03, 0.05, 0.07, 0.021, 0.12, 0.084], "still_changing_in_the_last_cycle": "125 °C", "C left in broken ligands by its first dose": [11, 13, 4.9, 4.9, 3.6, 2.5, 2.5], "at_400_°C_where_the_cycles_give_no_growth": {"left_on_each_nm2": {"Si*": 15, "C*": 2.5, "N*": 1.2}, "most_limiting_step": "Ti(N(CH3)2)4* → Ti(N(CH3)2)3* + N(CH3)2*, in the dose and purge of Ti(N(CH3)2)4. Its barrier on the bare face is 0.35 eV. Made ten times faster both ways, it raises the growth a few cycles later from 0.00078 to 0.0037, the most of 19 tried that pile up no residue. Over the last 20 of 200 more cycles the mean growth is 0.0024 with that haste, and 0.00077 without."}}, "RPBE": {"outcomes": {"50 to 650 °C": "no growth of TiSi2"}, "°C": [100, 150, 200, 250, 300, 350, 400], "Ti in a cycle": [0, 0, 0, 0, 0, 0, 0], "Si in a cycle": [0, 0, 0, 0, 0, 0, 0.013], "Ti from the precursor alone, with no sink for its carbon": [0, 0, 0, 0, 0, 0, 0], "Ti from the precursor alone, if its residues can form solids, and its carbon graphite, with no barrier": [0, 0, 0, 0, 0, 0, 0], "still_changing_in_the_last_cycle": "450 and 625 °C", "C left in broken ligands by its first dose": [0, 0, 0, 0, 0, 0, 0], "at_400_°C_where_the_cycles_give_no_growth": {"left_on_each_nm2": {"Si*": 3.8}}}, "rev-vdW-DF2, if every adsorbate crowds every other": {"50 °C": "no growth of TiSi2, with solid TiN favoured", "75 to 100 °C": "no growth of TiSi2, with solid Si3N4 favoured", "125 °C": "no growth of TiSi2, with solid SiC favoured", "150 to 650 °C": "no growth of TiSi2"}, "rev-vdW-DF2, if a metal atom can join or leave the film with one halogen, as at a kink": {"50 to 175 °C": "no growth of TiSi2, with solid Si3N4 favoured", "200 to 650 °C": "no growth of TiSi2, with solid SiC favoured"}}, "one_simulated_cycle": {"about": "Cycle 100 of rev-vdW-DF2's simulation at 400 °C, on each nm². Only the largest amounts are given.", "doses": [{"dose": "Ti(N(CH3)2)4", "gases_given_off_less_taken_up": {}, "left_after_its_purge": {"Si*": 15, "C*": 2.5, "N*": 1.2}, "change_in_solids": {}}, {"dose": "SiH3Cl", "gases_given_off_less_taken_up": {"H2(g)": 0.013, "SiH3Cl(g)": -0.0086}, "left_after_its_purge": {"Si*": 15, "C*": 2.5, "N*": 1.2}, "change_in_solids": {}}]}, "simulated_window_up_to_400_°C": {"rev-vdW-DF2": "none", "r²SCAN+rVV10": "none", "optB88-vdW": "none", "RPBE": "none", "agreement": "No functional has one.", "rev-vdW-DF2, if every adsorbate crowds every other": "none", "rev-vdW-DF2, if a metal atom can join or leave the film with one halogen, as at a kink": "none"}}